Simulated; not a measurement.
{"formula": "NaCuGa2Se4", "space_group": "I-4", "property": "spin–orbit splittings at the band edges", "method": {"name": "r²SCAN with spin–orbit coupling", "program": "dft", "known_error": "In our tests on 11 semiconductors with no atom heavier than tellurium, r²SCAN's split-off energies were typically 5% under the measured ones (in Carrier and Wei, arXiv:cond-mat/0403409), while its gaps are usually too narrow, and its spin splittings have had only one test against measurement (Sakano et al., arXiv:1205.3005)."}, "notes": ["The bands, and so the gap, were made self-consistent with spin–orbit coupling, with no atom moved.", "Coordinates of k are in the reciprocal axes of the conventional cell.", "The remaining notes are on the crystal's structure and ground state.", "r²SCAN puts Cu's and Ag's filled d levels too high, so such a compound's gap is typically 0.6 to 1.1 eV too narrow, and can close."], "caution": "Some of these results are doubtful; see the notes after them.", "structure": {"cell": {"a": 5.947, "c": 10.941}, "sites": [["Na", "2a", 0, 0, 0], ["Cu", "2c", 0, 0.5, 0.25], ["Ga", "2b", 0, 0, 0.5], ["Ga", "2d", 0, 0.5, 0.75], ["Se", "8g", 0.2253, 0.2286, 0.6353]], "relaxed_in": "r²SCAN", "starting_structure": "a calculated one from the Open Quantum Materials Database"}, "values": {"r²SCAN_gap_without_the_coupling_eV": 1.0, "r²SCAN_gap_with_the_coupling_eV": 0.98, "valence_top_at": "near k = (0.04, 0, 0)", "conduction_bottom_at": "Γ", "valence_split_off_energy_eV": 0.13, "valence_spin_splitting_meV": 19, "valence_spin_splitting_coefficient_α_eV_Å": 0.21, "conduction_spin_splitting_meV": 0, "conduction_spin_splitting_coefficient_α_eV_Å": 0.07}, "ground_state": {"method": "r²SCAN", "program": "dft", "energy_above_hull_meV_per_atom": 54, "magnetic_order": "none"}, "notes_on_the_results": {"notes": ["r²SCAN's gap with the coupling, 0.98 eV, is well under HSE06's with spin–orbit coupling, 1.78, which can make the spin splittings many times too large.", "Without the coupling, the valence edge at Γ has three levels within 205 meV. With it, the second pair of levels there lies 173 meV lower than the first, and the third 274 meV lower. That fits one threefold level which the crystal field has split, with a split-off energy of 128 meV, though the levels' orbitals weren't examined.", "Without the coupling, the conduction edge isn't a threefold level that lies clear of the other bands, so it gets no split-off energy.", "Spins at the valence edge: the band's two branches lie 19 meV apart. The edge lies 0.044 Å⁻¹ from Γ, where time reversal makes them meet, and 3.1 meV higher than the band there. Near Γ they part by 2αk, with a linear coefficient α of 0.21 eV Å across [0 0 1] and next to nothing along it. The spins turn the opposite way to k as k goes round the point, in Dresselhaus's pattern. Their component along any one axis makes up at most 50% of their squared length, with each direction of k weighted by its splitting squared. Rashba's pattern makes up 0% of the spins' squared length, with the same weights.", "Spins at the conduction edge: the band's two branches lie within 1 meV of each other. Near Γ they part by 2αk, with a linear coefficient α of 0.07 eV Å across [0 0 1] and next to nothing along it. The spins turn the opposite way to k as k goes round the point, in Dresselhaus's pattern. Their component along any one axis makes up at most 50% of their squared length, with each direction of k weighted by its splitting squared. Rashba's pattern makes up 0% of the spins' squared length, with the same weights."]}, "run_times": {"this_property": ["r²SCAN+SOC single point with band energies (8 atoms, 4×4×4 k-mesh, with a search for the band edges over many further k-points): 33 s on 16 vCPUs (Intel Xeon)."]}}